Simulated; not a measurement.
{"formula": "C14H14CdCl2N2O4", "space_group": "P-1", "property": "spin–orbit splittings at the band edges", "method": {"name": "r²SCAN with spin–orbit coupling", "program": "dft", "known_error": "In our tests on 11 semiconductors with no atom heavier than tellurium, r²SCAN's split-off energies were typically 5% under the measured ones (in Carrier and Wei, arXiv:cond-mat/0403409), while its gaps are usually too narrow, and its spin splittings have had only one test against measurement (Sakano et al., arXiv:1205.3005)."}, "notes": ["The bands, and so the gap, were made self-consistent with spin–orbit coupling, with no atom moved.", "The crystal has an inversion, which with time reversal keeps every level twofold, so no band's spins are split.", "Coordinates of k are in the reciprocal axes of the conventional cell.", "The remaining notes are on the crystal's structure and ground state.", "The gap in r²SCAN+rVV10 is typically 20 to 30% too narrow, by our tests."], "values": {"r²SCAN_gap_without_the_coupling_eV": 3.15, "r²SCAN_gap_with_the_coupling_eV": 3.15, "valence_top_at": "zone-boundary point k = (0, 0.5, 0)", "conduction_bottom_at": "zone-boundary point k = (0, 0, 0.5)", "valence_spin_splitting_meV": 0, "valence_spin_splitting_coefficient_α_eV_Å": 0, "conduction_spin_splitting_meV": 0, "conduction_spin_splitting_coefficient_α_eV_Å": 0}, "structure": {"cell": {"a": 6.294, "b": 7.398, "c": 17.153, "alpha": 96.33, "beta": 97.12, "gamma": 103.91}, "sites": [["N", "2i", 0.1372, 0.3239, 0.4124], ["N", "2i", 0.2991, 0.8787, 0.3308], ["H", "2i", -0.0253, 0.305, 0.4189], ["H", "2i", 0.074, 0.5292, 0.8344], ["H", "2i", -0.0057, 0.9261, 0.2172], ["H", "2i", 0.0699, 0.0626, 0.0944], ["H", "2i", 0.1577, 0.6358, 0.7062], ["H", "2i", 0.1583, 0.7717, 0.322], ["H", "2i", 0.2287, 0.4186, 0.4595], ["H", "2i", 0.2321, 0.6585, 0.0274], ["H", "2i", 0.238, 0.8839, 0.839], ["H", "2i", 0.3112, 1.0135, 0.7138], ["H", "2i", 0.3758, 0.2837, 0.9597], ["H", "2i", 0.4275, 0.828, 0.3529], ["H", "2i", 0.3833, 0.4586, 0.756], ["H", "2i", 0.4662, 0.5676, 0.6283], ["Cd", "2i", 0.238, 0.0499, 0.4472], ["C", "2i", 0.0118, 0.4023, 0.2823], ["C", "2i", 0.0585, 0.4618, 0.2108], ["C", "2i", 0.1633, 0.9727, 0.2056], ["C", "2i", 0.1825, 0.3894, 0.3399], ["C", "2i", 0.2051, 0.0474, 0.1368], ["C", "2i", 0.2775, 0.5101, 0.1969], ["C", "2i", 0.3385, 0.9529, 0.2597], ["C", "2i", 0.3385, 0.5781, 0.1228], ["C", "2i", 0.4045, 0.9232, 0.8252], ["C", "2i", 0.4016, 0.4398, 0.3262], ["C", "2i", 0.4226, 0.1009, 0.1211], ["C", "2i", 0.4448, 0.9944, 0.7559], ["C", "2i", 0.4475, 0.4995, 0.2553], ["C", "2i", 0.4812, 0.1875, 0.0508], ["O", "2i", 0.1735, 0.599, 0.0735], ["O", "2i", 0.3156, 0.2171, 0.0038], ["O", "2i", 0.3246, 0.7699, 0.9611], ["O", "2i", 0.4671, 0.3875, 0.8893], ["Cl", "2i", 0.1626, 0.172, 0.5891], ["Cl", "2i", 0.3498, 0.7611, 0.515]], "relaxed_in": "r²SCAN+rVV10", "starting_structure": "a measured one from the Crystallography Open Database"}, "ground_state": {"method": "r²SCAN+rVV10", "program": "dft", "energy_above_hull_meV_per_atom": 154, "magnetic_order": "none"}, "notes_on_the_results": {"notes": ["Without the coupling, neither edge is a threefold level that lies clear of the other bands, so no split-off energy is given."]}, "run_times": {"this_property": ["r²SCAN single point, 2 runs (74 atoms): 13 s (18 k-points) and 41 s (50 k-points) on 16 vCPUs (AMD EPYC).", "r²SCAN single point with band energies, 3 runs (74 atoms, 18 k-points): from 19 s (bands at 15 k-points) to 43 s (bands at 75 k-points) on 16 vCPUs (AMD EPYC), summing to 91 s.", "r²SCAN+SOC single point with band energies (74 atoms, 18 k-points, with a search for the band edges over many further k-points): 39 s on 16 vCPUs (AMD EPYC).", "Together these used 49 vCPU-minutes."]}}